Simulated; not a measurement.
{"material": "amorphous Al₇₀Mg₃₀ oxynitride with 9% N", "family": "amorphous high-κ oxides", "design": {"base": "Al", "second": "Mg", "second_percent": 30, "third": null, "third_percent": 0, "fourth": null, "fourth_percent": 0, "nitrogen": 9}, "nominal_atomic_percent": {"Al": 30.54, "Mg": 13.09, "N": 5.07, "O": 51.29}, "method": "One cell of this glass, which learned potentials quenched from the melt and DFT then relaxed. One cell's values scatter about the glass's. Springs kept the hot anions from pairing. So fast a quench leaves more disorder than a real glass has, and the composition may really crystallise or unmix. VASP then calculated the cells in r²SCAN+rVV10 at one k-point, without spin. A cell counts as relaxed if no force is over 0.15 eV/Å. A learned potential proposes how the ions follow a strain or a field, and directions in which it slides are pinned. That can leave one cell's modulus a fifth too high. The moduli are Voigt's averages, an upper bound. Neighbours are counted within 1.32 times the cation's usual distance to its three nearest anions, and their means are over the cations. The mean bond length averages each kind of bond's median. The formation energy is from the elements' crystals and molecules, whose runs had their own cutoff and k-meshes, with no correction. The electrons' responses are plain r²SCAN's. The spectrum is of independent electrons on a finer mesh, with the empty bands raised by HSE06's shift. Tauc's line is fitted where α is 30,000 to 200,000 per cm, and no gap is given where it ends well below the cells' lowest transitions. The index is at 633 nm, from ε∞ in a finite field, with that spectrum's dispersion.", "check_against_measurements": {"summary": "Against measurements on dense films and bulk glasses of oxides and oxynitrides, this method's mean error, and its root-mean-square error in a change, were: density 1% low and 5% (45 cases); Young's modulus 18% low and 21% (29 cases); index 1% high and 3% (34 cases); dielectric constant κ 3% low and 37% (76 cases); Tauc gap 13% low and 23% (31 cases, and 1 with no value). Over amorphous materials of all sorts, they were 1% high and 2% for 50 bond lengths, and 1% high and 13% for 53 coordination numbers. No formation energy or thermal conductivity was compared.", "properties": {"density": {"bar": "met", "least_change_taken_as_resolved": "12%"}, "Young's modulus": {"bar": "missed, with an error in a change of 21% (23% among films), against a bar of 11% and 64% for predicting no change", "least_change_taken_as_resolved": "26%"}, "refractive index": {"bar": "missed, with an error in a change of 4.1% among films, against a bar of 3.5% and 19% for predicting no change", "least_change_taken_as_resolved": "7%"}, "dielectric constant κ": {"bar": "missed, with an error in a change of 37% (45% among films), against a bar of 15% and 90% for predicting no change", "least_change_taken_as_resolved": "57%"}, "Tauc gap": {"bar": "missed, with an error in a change of 23%, against a bar of 9% and 39% for predicting no change", "least_change_taken_as_resolved": "26%"}, "mean bond length": {"bar": "missed, with an error in a change of 2.7% among films, against a bar of 2% and 22% for predicting no change", "least_change_taken_as_resolved": "4%"}, "mean coordination number": {"bar": "missed, with an error in a change of 13% (15% among films), against a bar of 10% and 69% for predicting no change", "least_change_taken_as_resolved": "17%"}}}, "atoms_in_the_cell": {"Al": 31, "Mg": 13, "N": 5, "O": 52}, "density_g_per_cm3": 3.027, "youngs_modulus_gpa": 144.782, "mean_coordination": 4.523, "mean_bond_length_angstrom": 1.885, "formation_energy_ev_per_atom": -2.974, "static_dielectric_constant": 8.984, "refractive_index": 1.701, "tauc_gap_ev": 4.6, "bulk_modulus_gpa": 115.519, "shear_modulus_gpa": 56.069, "electronic_dielectric_constant": 2.841, "hse06_gap_between_levels_at_gamma_ev": 4.768, "failures": [], "structure_from_the_learned_potential": {"cubic_cell_side_angstrom": 10.405, "positions_angstrom": {"Al": [[1.822, 4.656, 1.263], [6.391, 5.774, 2.568], [3.704, 6.946, 4.191], [2.129, 9.625, 3.676], [9.571, 5.634, 3.283], [2.186, 2.387, 3.86], [6.044, 0.284, 0.393], [6.486, 3.583, 10.218], [2.858, 3.275, 6.981], [0.933, 5.043, 8.568], [0.582, 7.856, 1.747], [7.743, 0.275, 3.722], [6.589, 2.683, 2.279], [2.682, 6.87, 0.048], [4.689, 0.788, 3.163], [7.867, 8.352, 1.614], [3.672, 1.392, 9.402], [1.452, 4.88, 5.326], [7.634, 4.963, 5.439], [6.582, 1.141, 8.207], [10.382, 0.356, 5.335], [1.038, 8.846, 9.08], [5.79, 10.006, 5.822], [4.289, 9.122, 8.375], [8.95, 6.97, 7.689], [5.989, 7.265, 6.62], [8.527, 3.856, 8.291], [9.759, 0.92, 8.453], [0.646, 7.622, 5.107], [4.113, 4.477, 9.505], [0.913, 0.536, 0.844]], "Mg": [[10.054, 2.928, 2.983], [8.589, 9.056, 9.475], [8.207, 7.811, 4.655], [9.825, 3.29, 0.246], [4.676, 4.087, 4.231], [7.368, 2.26, 5.472], [5.863, 4.413, 7.414], [3.262, 6.519, 7.094], [8.596, 6.052, 0.122], [3.339, 9.346, 1.061], [10.348, 2.837, 6.444], [2.393, 10.385, 6.734], [5.898, 7.057, 9.841]], "N": [[1.153, 9.404, 5.164], [5.185, 0.241, 9.148], [7.791, 5.871, 3.86], [2.139, 6.53, 5.218], [1.293, 4.163, 7.002]], "O": [[1.595, 6.384, 1.573], [0.117, 10.336, 9.725], [5.987, 0.114, 4.134], [7.761, 7.309, 9.048], [10.038, 8.252, 8.308], [1.112, 9.673, 2.2], [0.002, 4.516, 4.4], [0.595, 1.882, 4.528], [6.847, 8.59, 5.909], [1.076, 4.194, 10.116], [1.922, 3.45, 2.535], [10.288, 1.795, 1.399], [4.13, 7.956, 10.339], [2.95, 3.458, 5.108], [2.568, 0.715, 0.229], [8.12, 0.328, 8.482], [1.602, 8.337, 0.241], [4.497, 2.855, 9.934], [5.072, 2.482, 3.147], [8.175, 4.2, 10.03], [4.71, 6.65, 5.644], [10.323, 7.293, 3.43], [8.552, 3.663, 6.388], [2.513, 9.251, 8.288], [7.348, 9.566, 0.517], [8.667, 0.494, 5.173], [2.069, 6.425, 8.759], [3.923, 4.499, 7.695], [3.359, 5.23, 0.432], [9.395, 7.768, 0.93], [6.265, 1.111, 6.52], [7.854, 2.053, 3.336], [9.736, 2.635, 8.64], [6.838, 2.935, 8.401], [6.863, 6.929, 1.314], [9.54, 7.173, 5.974], [6.463, 4.271, 1.63], [4.88, 0.004, 1.655], [5.753, 5.093, 9.435], [9.595, 5.426, 8.355], [5.02, 7.53, 8.047], [7.209, 5.964, 6.861], [6.184, 3.908, 5.454], [4.27, 9.624, 6.541], [4.726, 5.797, 3.226], [3.025, 1.72, 7.734], [3.359, 8.448, 3.274], [8.099, 9.092, 3.154], [3.014, 0.806, 3.741], [0.322, 0.886, 6.981], [6.722, 1.921, 0.684], [9.703, 4.657, 1.833]]}}, "structure_relaxed_by_dft": {"cubic_cell_side_angstrom": 10.406, "positions_angstrom": {"Al": [[1.831, 4.654, 1.263], [6.39, 5.773, 2.564], [3.706, 6.946, 4.196], [2.127, 9.626, 3.677], [9.569, 5.639, 3.279], [2.189, 2.382, 3.861], [6.045, 0.281, 0.39], [6.477, 3.587, 10.218], [2.861, 3.279, 6.977], [0.932, 5.046, 8.573], [0.584, 7.861, 1.746], [7.745, 0.273, 3.72], [6.588, 2.681, 2.272], [2.689, 6.869, 0.053], [4.687, 0.786, 3.164], [7.87, 8.348, 1.61], [3.677, 1.4, 9.407], [1.447, 4.877, 5.327], [7.633, 4.958, 5.435], [6.584, 1.142, 8.204], [10.381, 0.357, 5.341], [1.041, 8.851, 9.092], [5.787, 10.004, 5.818], [4.289, 9.136, 8.363], [8.956, 6.97, 7.691], [5.993, 7.264, 6.63], [8.522, 3.857, 8.293], [9.763, 0.916, 8.463], [0.647, 7.622, 5.106], [4.117, 4.484, 9.502], [0.919, 0.545, 0.848]], "Mg": [[10.065, 2.942, 2.989], [8.598, 9.053, 9.479], [8.204, 7.81, 4.658], [9.811, 3.295, 0.257], [4.675, 4.088, 4.229], [7.363, 2.256, 5.466], [5.864, 4.413, 7.408], [3.258, 6.53, 7.091], [8.594, 6.053, 0.122], [3.35, 9.34, 1.062], [10.349, 2.833, 6.482], [2.393, 10.389, 6.735], [5.902, 7.065, 9.843]], "N": [[1.149, 9.403, 5.168], [5.185, 0.24, 9.146], [7.79, 5.871, 3.855], [2.14, 6.527, 5.212], [1.298, 4.171, 7.006]], "O": [[1.593, 6.382, 1.57], [0.118, 10.338, 9.737], [5.989, 0.109, 4.131], [7.761, 7.314, 9.039], [10.047, 8.247, 8.319], [1.111, 9.682, 2.199], [10.406, 4.522, 4.394], [0.604, 1.879, 4.535], [6.846, 8.59, 5.911], [1.061, 4.2, 10.123], [1.925, 3.454, 2.54], [10.289, 1.801, 1.407], [4.139, 7.946, 10.356], [2.949, 3.452, 5.108], [2.574, 0.717, 0.228], [8.123, 0.326, 8.484], [1.61, 8.339, 0.247], [4.51, 2.862, 9.938], [5.073, 2.481, 3.146], [8.167, 4.205, 10.029], [4.713, 6.656, 5.65], [10.328, 7.296, 3.425], [8.553, 3.657, 6.392], [2.513, 9.259, 8.293], [7.337, 9.551, 0.507], [8.666, 0.498, 5.173], [2.077, 6.421, 8.763], [3.927, 4.501, 7.692], [3.358, 5.223, 0.43], [9.4, 7.779, 0.92], [6.265, 1.107, 6.519], [7.847, 2.048, 3.332], [9.733, 2.633, 8.644], [6.837, 2.936, 8.399], [6.879, 6.919, 1.308], [9.539, 7.178, 5.975], [6.457, 4.27, 1.627], [4.881, 0.008, 1.652], [5.754, 5.102, 9.431], [9.595, 5.426, 8.355], [5.021, 7.543, 8.052], [7.213, 5.961, 6.859], [6.182, 3.905, 5.451], [4.263, 9.628, 6.535], [4.73, 5.802, 3.228], [3.028, 1.725, 7.736], [3.36, 8.451, 3.276], [8.092, 9.087, 3.154], [3.013, 0.803, 3.741], [0.324, 0.882, 6.99], [6.725, 1.918, 0.678], [9.689, 4.661, 1.828]]}}, "run_times": ["melt and quench on the learned potential PET-MAD-S 1.6 (with VASP's single points, to correct its pressure), 6 runs (96 to 101 atoms): 2,847 to 3,233 s each on 4 vCPUs (Intel Xeon).", "r²SCAN+rVV10 relaxation in VASP, 6 runs (96 to 101 atoms): 191 to 394 s each on 16 vCPUs (AMD EPYC, Intel Xeon).", "r²SCAN response to a field in VASP, 4 runs (96 to 101 atoms): 469 to 969 s each on 16 vCPUs (AMD EPYC).", "r²SCAN+rVV10 force constants in VASP, 4 runs (96 to 101 atoms): 350 to 807 s each on 16 vCPUs (AMD EPYC).", "r²SCAN+rVV10 elastic constants in VASP, 6 runs (96 to 101 atoms): 517 to 933 s each on 16 vCPUs (AMD EPYC, Intel Xeon).", "HSE06 levels in VASP, 4 runs (96 to 101 atoms): 77 to 147 s each on 16 vCPUs (AMD EPYC, Intel Xeon).", "r²SCAN optical spectrum in VASP, 4 runs (96 to 101 atoms): 328 to 590 s each on 16 vCPUs (AMD EPYC, Intel Xeon)."]}